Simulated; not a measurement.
{"formula": "Y5In2Bi2", "space_group": "Cmce", "property": "dilute substitutional solute", "of": {"solute": "Ni"}, "method": {"name": "r²SCAN+rVV10 supercell, relaxed in a fixed cell and corrected for its strain", "program": "dft", "known_error": "In pure non-magnetic metals, plain r²SCAN missed 22 measured heats of solution by 0.13 eV on average and up to 0.5, 32 changes of volume by 0.6 Å³ and up to 3.8, with transition metals' the worst, and 18 bindings with a vacancy by 0.07 eV and up to 0.2, and all three heats at saturation were 0.3 to 0.7 eV too high; no compound was checked; no magnet was checked in this functional."}, "notes": ["One atom of Ni took the place of one of In or Bi or Y in a ferromagnetic supercell of 54 atoms that repeats every 11.6 Å, and the atoms were relaxed in the fixed cell. Each of four unlike sites was calculated.", "An element's sites are numbered in the order in which the structure lists them.", "The values leave out spin–orbit coupling."], "caution": "Some of these results are doubtful; see the notes after them.", "values": {"replaces": "In", "heat_of_solution_from_its_element_eV": -0.18, "chemical_potential_of_the_replaced_atom_for_that_heat_from_its_element_eV": -1.31, "heat_of_solution_at_saturation_eV": 0.37, "change_of_volume_Å3_per_solute_atom": -13.1}, "structure": {"cell": {"a": 15.693, "b": 8.171, "c": 8.174}, "sites": [["Y", "4a", 0, 0, 0], ["Y", "16g", 0.1327, 0.1689, 0.333], ["In", "8f", 0, 0.1289, 0.6284], ["Bi", "8d", 0.2053, 0, 0]], "relaxed_in": "r²SCAN+rVV10", "starting_structure": "a calculated one from the Alexandria database"}, "ground_state": {"method": "r²SCAN+rVV10", "program": "dft", "energy_above_hull_meV_per_atom": 0, "magnetic_order": "ferromagnetic", "kind_of_order_is_decided_in_this_method": false}, "notes_on_the_results": {"notes": ["Its heat of solution on In is −0.18 eV, counted from ferromagnetic fcc Ni (space group Fm-3m), so dissolving it gives off heat. That is for the growth of the host that favours the solute most, with a chemical potential, counted from the element at 0 K, of −1.31 eV for In, in equilibrium with solid YBi from the Materials Project and solid Y₁₀In₃Bi₃ from Alexandria. The heat would be 0.67 eV on Bi, 1.67 eV on Y1 and 1.82 eV on Y2, in the growth that favours each. So those differences needn't be site preferences. The Ni prefers the site of In to that of Bi by 0.93 eV where the host is grown poorest in In, the site of In to that of Bi by 0.75 eV where it is poorest in Bi, and the site of In to that of Bi by 0.71 eV where it is poorest in Y. At saturation the heat on In is 0.37 eV, with chemical potentials, counted from the elements at 0 K, of −0.54 eV for Ni and −1.31 eV for In, in equilibrium with solid YBi from the Materials Project, solid YNi from the Materials Project and solid Y₅NiBi₂ (structure by analogy). That heat depends on how stable solid Y₅NiBi₂ really is, for which only a predicted structure was used. The higher the heat at saturation, the less dissolves.", "With the Ni on In, relaxing moves the nearest atoms: 1 In by 0.03 Å inwards; 8 Y by 0.11 to 0.24 Å inwards. The Ni ends 0.03 Å off the site, and as nearest neighbours has 8 Y at 2.91 to 3.14 Å and 1 In at 2.94 Å. By the cell's stress and the host's bulk modulus, each atom of Ni would shrink the crystal by 13.1 Å³, or 45% of a mean atom's volume. For the fixed cell's strain, 0.01 eV has been taken off its energy there. The Ni has next to no moment. It changes the crystal's net moment by −2.85 μB.", "On Bi the Ni would change the volume by −17.2 Å³, has a moment of 0.30 μB against the host's, and has 7 Y at 2.89 to 3.07 Å. On Y1 it would change the volume by −13.2 Å³, ends 0.99 Å off the site, has next to no moment, and has 2 Y at 2.63 to 3.11 Å, 2 In at 2.69 to 2.72 Å and 1 Bi at 2.93 Å. On Y2 it would change the volume by −4.8 Å³, ends 1.40 Å off the site, has next to no moment, and has 3 In at 2.58 to 2.64 Å and 3 Y at 2.72 to 2.95 Å.", "No site between the atoms was calculated. Each cell was relaxed again after the Ni had been pushed 0.3 Å off its place, so that no symmetry could hold it. That lowered the cell's energy by 0.10 eV for the lone Ni on Y1, and the results above are for that form. A lower form may still have been missed. Zero-point motion and the entropy of vibrations are left out.", "The remaining notes are on the crystal's structure and ground state.", "The magnetic order is undecided, since a rougher run with opposed spins, which are slight within the atomic spheres, ended near or below parallel spins and wasn't followed up. DFT often gives a metal weak moments that the real one lacks, so this one's may not be real."]}, "run_times": {"this_property": ["Choice of a supercell: 2 s on 16 vCPUs (AMD EPYC).", "r²SCAN+rVV10 single point, 16 runs (spin-polarised): from 98 s (18 atoms, 288 k-points) to 16 min (54 atoms, 96 k-points) on 16 vCPUs, summing to 69 min.", "r²SCAN+rVV10 single point, 2 runs (54 atoms, 96 k-points, spin-polarised): 12 to 14 min each on 32 vCPUs (Intel Xeon).", "r²SCAN+rVV10 relaxation in a fixed cell, 15 runs (54 atoms, 12 k-points, spin-polarised): from 42 s (4 steps) to 21 min (18 steps) on 16 vCPUs, summing to 75 min.", "Together these used 52 vCPU-hours.", "Its runs, timed or not, include those on the perfect crystal, but not any shared ones behind its elements' energies and its competing phases."]}}